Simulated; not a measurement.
{"formula": "Ba4SrAu2", "space_group": "Ima2", "property": "orbital make-up of the electronic states", "method": {"name": "r²SCAN, with Löwdin's projections of the states", "program": "our DFT code", "known_error": "In our tests on 61 crystals, our DFT code and VASP agreed within 0.05 eV on a centre and 1 point on a share nine times in ten, but another choice of orbitals often changes a share by 10 to 60% of itself, and typically moves a centre by 0.1 eV, or by 0.3 for an early metal's d and 0.7 for a metal's p."}, "notes": ["Our DFT code projects the states on free atoms' orbitals, made orthogonal by Löwdin's method, and our own script averages over energy, so counts and shares are approximate.", "The values leave out spin–orbit coupling.", "The remaining notes are on the crystal's structure and ground state.", "r²SCAN can give a metal moments that are too large, or that the real one lacks, and can choose the wrong order."], "caution": "Some of these results are doubtful; see the notes after them.", "structure": {"cell": {"a": 8.807, "b": 20.243, "c": 7.651}, "sites": [["Ba", "4b", 0.25, 0.0042, 0.0174], ["Ba", "4b", 0.25, 0.113, 0.5], ["Ba", "8c", 0.0105, 0.6922, 0.5235], ["Sr", "4b", 0.25, 0.5965, 1], ["Au", "4a", 0, 0, 0.3311], ["Au", "4b", 0.25, 0.2455, 0.7658]], "relaxed_in": "r²SCAN", "starting_structure": "a calculated one from the Alexandria database"}, "values": {"filled_shells": null, "shares_at_the_fermi_level_percent": null}, "ground_state": {"method": "r²SCAN", "program": "our DFT code", "energy_above_hull_meV_per_atom": 58, "magnetic_order": "ferromagnetic", "kind_of_order_is_decided_in_this_method": false}, "notes_on_the_results": {"notes": ["A run for this analysis departs from the ground state's: a moment differs by 0.22 μB. So one of the two isn't converged, or they are in different states. For that reason its figures, which follow, don't count as the crystal's values. Filled states per atom, of the shells that this analysis covers, with their centre, and in brackets their mean energies around the 10% and the 90% mark: Ba 5p, 6.0 electrons at −14.60 eV (−14.82 to −14.38); Au 5d, 9.8 electrons at −4.73 eV (−4.98 to −4.47). Energies are from the Fermi level, and states are counted down to −12 eV, or −17 for Ba 5p. A shell may have gaps between its marks, and a little weight in a distant band can pull either one far out.", "A run for this analysis departs from the ground state's: a moment differs by 0.22 μB. So one of the two isn't converged, or they are in different states. For that reason its figures, which follow, don't count as the crystal's values. States at the Fermi level, per eV and per atom of each element: Ba 5d 0.871, Sr 4d 0.651 and Au 5d 0.025. So the states there are 62% Ba 5d, 12% Sr 4d, 1% Au 5d and 26% in other orbitals. The d shells of Ba and Sr are wide enough to take in part of their neighbours' states, so their shares can be too high. All the states, of both spins, per eV and atom: 0.804 at the Fermi level. Below it they average 0.979 over 0.3 eV and 0.661 over 1.5 eV, and above it 1.042 and 1.372. Within 1.5 eV of the Fermi level, and averaged over about 0.1 eV, that density is highest (1.91) at +0.85 eV. It is lowest (0.34) at −1.25 eV."]}, "run_times": {"this_property": ["Our DFT code, r²SCAN single point with density of states, 4 runs (14 atoms, 9×9×9 k-mesh for the density of states, spin-polarised): from 27 min (5×5×5 k-mesh) to 51 min (8×8×8 k-mesh) on 16 vCPUs (Intel Xeon), summing to 2.5 h.", "Of these, the runs added for the analysis of the shells (methods run: r²SCAN) used 17 vCPU-hours.", "Of these, the runs added for the analysis of the Fermi level (methods run: r²SCAN) used 23 vCPU-hours.", "A calculation may also rest on runs that weren't added for it."]}}